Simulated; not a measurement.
{"formula": "RbLaPd2H6", "space_group": "C2/c", "property": "refractive index and optical absorption", "method": {"name": "r²SCAN by independent particles, moved to HSE06's gap, without excitons, local fields, phonons or spin–orbit coupling", "program": "dft", "known_error": "In our tests on 54 crystals with direct gaps over 1.2 eV, it missed the refractive index measured below the gap by 3% on average, while Abbe numbers were about a quarter too high, and absorption near the edge was often only half the measured."}, "notes": ["r²SCAN misplaces the f levels of La, so the transitions from or to them are unreliable.", "The onsets share the error of HSE06's gap. In our tests on nine compounds of Pd, Pt or Ir without moments, none an oxide, fluoride or chloride, HSE06 missed the measured gap by 0.3 eV on average, either way.", "Coordinates of k are in the reciprocal axes of the conventional cell.", "The remaining notes are on the crystal's structure and ground state.", "The gap in r²SCAN is typically 20 to 30% too narrow, by our tests."], "structure": {"cell": {"a": 9.555, "b": 9.235, "c": 8.082, "beta": 115.02}, "sites": [["Rb", "4e", 0, 0.0773, 0.25], ["La", "4e", 0, 0.5519, 0.25], ["Pd", "8f", 0.1814, 0.3254, 0.0976], ["H", "8f", 0.0135, 0.3424, 0.4539], ["H", "8f", 0.1416, 0.2046, 0.9125], ["H", "8f", 0.2426, 0.4421, 0.2789]], "relaxed_in": "r²SCAN", "starting_structure": "a calculated one from the Alexandria database"}, "values": {"refractive_index_at_long_wavelengths": 2.55, "electronic_permittivity": 6.48, "refractive_index_at_589_nm": 2.99, "refractive_index_at_589_nm_by_polarisation": {"along b": 2.35, "at 43° from a": 2.32, "at 18° from c": 3.99}, "birefringence_at_long_wavelengths": 0.469, "birefringence_at_589_nm": 1.676, "abbe_number": null, "onset_of_direct_absorption_at_1_per_μm_eV": 1.51, "onset_above_band_gap_eV": 0.03, "onset_of_direct_absorption_at_10_per_μm_eV": 1.71, "direct_absorption_at_589_nm_per_μm": 24, "efficiency_of_an_ideal_solar_cell_0.5_μm_thick_by_direct_absorption_percent": 31.0}, "ground_state": {"method": "r²SCAN", "program": "dft", "energy_above_hull_meV_per_atom": 74, "magnetic_order": "none"}, "notes_on_the_results": {"notes": ["Every transition is moved up by 0.38 eV, which makes the least direct gap 1.51 eV, as in HSE06. The band gap in HSE06 is 1.49 eV, and without phonons nothing is absorbed between the two.", "The transition across r²SCAN's least direct gap, at a point near k = (0.47, 0, 0.17), is weak: its Kane energy 2|p|²/m is 0.54 eV, as a mean over polarisations. No transition at that point up to 3.0 eV higher has a mean Kane energy of 1 eV.", "Some polarisation reaches 1 per μm at 1.51 eV, and at 1.73 eV all of them do, a spread of 0.22 eV. The first polarisation lies at 4° from a and the last nearly perpendicular to the ab plane, 89° apart.", "Up to 9 eV, the mean ε₂, smoothed by 0.1 eV, has peaks of 7.5 at 2.3 eV, 5.1 at 4.1 eV and 3.4 at 6.2 eV.", "Light of 589 nm lies above the direct gap, so the index there is the real part of a complex one, which we haven't tested and which can change fast with the wavelength. The mean index doesn't rise from 656 nm to 486, where it is 3.16 and 2.28, so it has no Abbe number.", "Sunlight (AM1.5G) offers 29.4 mA/cm² above the band gap of 1.49 eV, of which a film 500 nm thick on a mirror, with no reflection at its front, absorbs 28.3. With only the radiative loss of a perfect absorber with that gap, a film's efficiency would be 31.0%."]}, "run_times": {"this_property": ["HSE06 single point with band energies (20 atoms, 45 k-points, bands at 9 k-points): 39 s on 16 vCPUs (Intel Xeon).", "r²SCAN single point with independent-particle optics (20 atoms, 60 k-points, 173 bands, k·p interpolation between the k-points): 2.6 min on 4 vCPUs (Intel Xeon).", "r²SCAN single point with independent-particle optics (20 atoms, 60 k-points, 1 k-point for the optics, 71 empty bands): 40 s on 4 vCPUs (Intel Xeon).", "Together these used 24 vCPU-minutes."]}}